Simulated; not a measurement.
{"formula": "BeTe", "space_group": "F-43m", "property": "point defect", "of": {"defect": "interstitial Li"}, "method": {"name": "r²SCAN supercell at one k-point, searched from several starting structures in PBEsol, corrected for its size, and set against HSE06's band edges", "program": "VASP 6.6.1, with our DFT code for the band edges and the permittivity, and pydefect 0.10.1 for the correction", "known_error": "This sort of defect wasn't checked systematically, but donors' levels deeper than 0.1 eV were 0.4 eV from measured ones on average, and anion vacancies' 0.6 eV; formation energies were 0.5 eV off for Schottky and Frenkel pairs, nearly all in halides, and a like calculation of neutral oxygen vacancies was 0.8 eV off."}, "notes": ["Charges from +1 to −1 were calculated, in a supercell of 54 atoms whose images lie 12.0 Å apart. There, at one mean-value k-point, away from Γ, VASP relaxed seven defect structures with PBEsol, and then, with r²SCAN, the best at each charge that the defect held. A relaxation stops, often at its first step in the second functional, once it is predicted to gain under 4 meV more in the first or 8 meV in the second, and that gain is counted. One that runs out of steps may have up to 50 meV left. The size correction (after Kumagai and Oba) uses a static permittivity of 8.2.", "The remaining notes are on the crystal's structure and ground state.", "The gap in r²SCAN is typically 20 to 30% too narrow, by our tests.", "With spin–orbit coupling a gap in r²SCAN is usually too narrow, so it needn't be nearer the real one than the gap without."], "caution": "Some of these results are doubtful; see the notes after them.", "values": {"host_band_gap_eV": 2.7, "stable_charges": [1, 0], "transition_levels": [{"charges": "+1/0", "above_valence_band_eV": 2.62, "below_conduction_band_eV": 0.08, "kind": "shallow donor"}], "formation_energy_with_fermi_level_at_valence_band_top_eV": {"+1": -0.04, "0": 2.58}, "formation_energy_with_fermi_level_in_mid_gap_eV": 1.31, "growth_for_these_energies": {"favours_the_defect": "most", "chemical_potentials_from_elements_at_0_K_eV": {"Li": -1.33}, "in_equilibrium_with": ["elemental Be", "solid Li₂Te from the Materials Project"]}}, "structure": {"cell": {"a": 5.658}, "sites": [["Be", "4a", 0, 0, 0], ["Te", "4c", 0.25, 0.25, 0.25]], "relaxed_in": "r²SCAN", "starting_structure": "a calculated one from the Materials Project"}, "ground_state": {"method": "r²SCAN", "program": "our DFT code", "energy_above_hull_meV_per_atom": 0, "magnetic_order": "none"}, "notes_on_the_results": {"notes": ["Aligned by the mean electrostatic potential, HSE06's valence-band top lies 0.29 eV below r²SCAN's, and its conduction-band bottom 0.04 eV above r²SCAN's, whose gap is 2.37 eV with the supercell's settings. These values leave out spin–orbit coupling, which narrows the ground state's gap by 0.29 eV. Unless it is said below, a deep level stays put while those edges move, so its depth changes by that edge's shift.", "The level (+1/0) is shallow: no deeper state of its electron was found by a search that began in PBEsol, and a hydrogen-like model with a calculated band mass of 0.37 free-electron masses binds it by roughly 0.076 eV.", "At a charge of +1, it has 4 Be at 2.53 Å and 6 Te at 2.85 Å.", "From its element at 0 K, whatever else that would form, it costs 1.33 eV less.", "With the Fermi level less than 0.04 eV above the valence-band top its energy is below zero, so it would form until it had pushed the Fermi level back.", "Only the nearest neighbours are listed, so longer bonds may be left out. HSE06 often makes so wide a gap too narrow, by a few tenths of an eV or, in the widest, by over 2 eV, so levels may lie further from one edge or both than is given, and one just inside the true gap may be missed. The edges' error also passes into the formation energies of charged states, and of those with a shallow or localised carrier."]}, "run_times": {"this_property": ["Our DFT code, r²SCAN single point (2 atoms, 6×6×6 k-mesh): 3 s on 4 vCPUs (Intel Xeon).", "Our DFT code, HSE06 single point (2 atoms, 6×6×6 k-mesh): 4 s on 16 vCPUs (Intel Xeon).", "Our DFT code, r²SCAN single point with band energies (2 atoms, 7×7×7 k-mesh, bands at 4 k-points): 6 s on 4 vCPUs (Intel Xeon).", "Our DFT code, r²SCAN DFPT Γ-point phonons, permittivity and Born charges with their ground state (2 atoms, 6×6×6 k-mesh, 6×6×6 k-mesh for the density and further k-points of its own for the field's response): 9 s on 4 vCPUs (Intel Xeon).", "pydefect, finite-size charge corrections, 7 runs: 2 to 3 s each on 4 vCPUs (AMD EPYC), summing to 15 s.", "Its runs, timed or not, include those on the perfect crystal, and any on an element, but not those behind its hull of competing phases."]}}